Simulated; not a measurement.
{"formula": "CdSb2O6", "space_group": "P-31m", "property": "elastic stiffness", "method": {"name": "r²SCAN, from the stresses under strains of about 1% with the atoms relaxed, at 0 K", "program": "dft", "known_error": "In our tests of r²SCAN on semiconductors and insulators without moments, the bulk modulus was typically 6% from the measured one (167 crystals), and the shear modulus 4%, mostly too high (57)."}, "notes": ["The constants are the independent ones, in Voigt's notation, with x along a and y in the plane of a and b.", "The first three moduli are a polycrystal's, as Hill's means of Reuss's and Voigt's bounds, and they give the sound speeds and the Debye temperature. The hydrostatic bulk modulus is a single crystal's, in the limit of zero pressure. The minimum conductivity is Cahill's estimate of what vibrations alone would carry in the same solid fully disordered, at high temperature, and isn't the crystal's.", "An elastically stable crystal can still have unstable vibrations.", "The values leave out spin–orbit coupling.", "The remaining notes are on the crystal's structure and ground state.", "The gap of an oxide of Zn, Cd, In or tetravalent Sn in r²SCAN is often half the real one."], "structure": {"cell": {"a": 5.26, "c": 4.827}, "sites": [["Cd", "1a", 0, 0, 0], ["Sb", "2d", "1/3", "2/3", 0.5], ["O", "6k", 0.3657, 0, 0.2764]], "relaxed_in": "r²SCAN", "starting_structure": "a calculated one from the Materials Project"}, "values": {"bulk_modulus_GPa": 128, "shear_modulus_GPa": 54.3, "young_modulus_GPa": 143, "poisson_ratio": 0.31, "elastically_stable": true, "elastic_constants_GPa": {"C11": 284, "C12": 141, "C13": 72.3, "C33": 135, "C44": 38.8, "C15": 2.3}, "density_g_per_cm3": 6.49, "hydrostatic_bulk_modulus_GPa": 115, "bulk_modulus_bounds_GPa": [115, 142], "shear_modulus_bounds_GPa": [51.1, 57.6], "universal_anisotropy_index": 0.86, "bulk_over_shear_modulus": 2.36, "young_moduli_along_x_y_z_GPa": [202, 202, 110], "linear_compressibilities_along_x_y_z_per_TPa": [1.33, 1.33, 6.0], "longitudinal_sound_speed_km_per_s": 5.57, "transverse_sound_speed_km_per_s": 2.89, "mean_sound_speed_km_per_s": 3.24, "debye_temperature_K": 412, "minimum_lattice_thermal_conductivity_W_per_m_K": 1.2}, "ground_state": {"method": "r²SCAN", "program": "dft", "energy_above_hull_meV_per_atom": 0, "magnetic_order": "none"}, "run_times": {"this_property": ["r²SCAN relaxation in a fixed cell for the elastic constants, 2 runs (9 atoms, 150 k-points, 5 steps): 6 to 7 s each on 16 vCPUs (AMD EPYC).", "r²SCAN relaxation in a fixed cell for the elastic constants, 3 runs (9 atoms, 150 k-points): from 7 s (1 step) to 20 s (5 steps) on 4 vCPUs (Intel Xeon), summing to 44 s.", "Together these used 6.4 vCPU-minutes."]}}